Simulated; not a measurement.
{"formula": "C11H12ClN3O", "space_group": "P-1", "property": "electric field gradients and quadrupole couplings", "method": {"name": "r²SCAN+rVV10", "program": "dft", "known_error": "In our tests on 74 crystals, 83 quadrupole couplings of various elements lay typically 10% from the measured ones, and within 25% four times in five, though small ones can be far off."}, "notes": ["The gradients are for atoms at rest. Vzz is the tensor's principal value of largest size. A coupling is the size of eQVzz/h, for the isotope's tabulated quadrupole moment Q (Stone, IAEA, INDC(NDS)-0833, 2021). A site's number counts its element's sites in the structure's order.", "Our tests had no ²H, and no ¹⁴N in a molecule. Where water or a CH₃, NH₃ or NH₄ group turns, a measured coupling is an average, and can be far smaller.", "The remaining notes are on the crystal's structure and ground state.", "In a crystal of molecules, the gap in r²SCAN+rVV10 was typically 35 to 45% narrower than by G₀W₀ in our tests."], "caution": "Some of these results are doubtful; see the notes after them.", "structure": {"cell": {"a": 7.353, "b": 9.016, "c": 8.856, "alpha": 72.01, "beta": 68.93, "gamma": 77.25}, "sites": [["C", "2i", 0.0029, 0.0602, 0.2821], ["C", "2i", 0.0275, 0.0967, 0.6855], ["C", "2i", 0.0705, 0.5309, 0.2028], ["C", "2i", 0.0784, 0.8128, 0.1993], ["C", "2i", 0.1297, 0.3209, 0.5819], ["C", "2i", 0.1348, 0.1254, 0.1324], ["C", "2i", 0.216, 0.8749, 0.0447], ["C", "2i", 0.2377, 0.0357, 0.0149], ["C", "2i", 0.3289, 0.7947, 0.9212], ["C", "2i", 0.4549, 0.871, 0.7735], ["C", "2i", 0.4713, 0.028, 0.7481], ["H", "2i", -0.0142, 0.4384, 0.2936], ["H", "2i", 0.0399, 0.5572, 0.0849], ["H", "2i", 0.0779, 0.8715, 0.6272], ["H", "2i", 0.1644, 0.2457, 0.1016], ["H", "2i", 0.2082, 0.42, 0.5034], ["H", "2i", 0.2273, 0.4938, 0.1827], ["H", "2i", 0.3193, 0.672, 0.9401], ["H", "2i", 0.3424, 0.6164, 0.5982], ["H", "2i", 0.3742, 0.6411, 0.4111], ["H", "2i", 0.3841, 0.2206, 0.8446], ["H", "2i", 0.432, 0.9036, 0.3639], ["H", "2i", 0.4552, 0.1881, 0.3229], ["O", "2i", 0.2948, 0.6837, 0.5067], ["N", "2i", 0.0104, 0.6691, 0.269], ["N", "2i", 0.1569, 0.1835, 0.5495], ["N", "2i", 0.3666, 0.1032, 0.866], ["Cl", "2i", 0.4319, 0.4457, 0.8025]], "relaxed_in": "r²SCAN+rVV10", "starting_structure": "a measured one from the Crystallography Open Database"}, "values": {"sites": {"C1": {"Vzz_1e21_V_per_m2": 3.65, "asymmetry": 0.2}, "C2": {"Vzz_1e21_V_per_m2": -1.84, "asymmetry": 0.68}, "C3": {"Vzz_1e21_V_per_m2": 3.87, "asymmetry": 0.17}, "C4": {"Vzz_1e21_V_per_m2": -2.32, "asymmetry": 0.24}, "C5": {"Vzz_1e21_V_per_m2": -2.57, "asymmetry": 0.15}, "C6": {"Vzz_1e21_V_per_m2": 1.82, "asymmetry": 0.65}, "C7": {"Vzz_1e21_V_per_m2": 1.96, "asymmetry": 0.36}, "C8": {"Vzz_1e21_V_per_m2": -2.7, "asymmetry": 0.32}, "C9": {"Vzz_1e21_V_per_m2": 4.42, "asymmetry": 0.24}, "C10": {"Vzz_1e21_V_per_m2": 2.96, "asymmetry": 0.32}, "C11": {"Vzz_1e21_V_per_m2": -3.71, "asymmetry": 0.9}, "H1": {"Vzz_1e21_V_per_m2": 2.64, "asymmetry": 0.1, "isotope": "2H", "quadrupole_coupling_size_MHz": 0.182, "highest_NQR_line_MHz": 0.141}, "H2": {"Vzz_1e21_V_per_m2": 2.76, "asymmetry": 0.08, "isotope": "2H", "quadrupole_coupling_size_MHz": 0.191, "highest_NQR_line_MHz": 0.147}, "H3": {"Vzz_1e21_V_per_m2": 2.7, "asymmetry": 0.05, "isotope": "2H", "quadrupole_coupling_size_MHz": 0.187, "highest_NQR_line_MHz": 0.142}, "H4": {"Vzz_1e21_V_per_m2": 2.85, "asymmetry": 0.09, "isotope": "2H", "quadrupole_coupling_size_MHz": 0.197, "highest_NQR_line_MHz": 0.152}, "H5": {"Vzz_1e21_V_per_m2": 2.81, "asymmetry": 0.08, "isotope": "2H", "quadrupole_coupling_size_MHz": 0.194, "highest_NQR_line_MHz": 0.149}, "H6": {"Vzz_1e21_V_per_m2": 2.63, "asymmetry": 0.06, "isotope": "2H", "quadrupole_coupling_size_MHz": 0.182, "highest_NQR_line_MHz": 0.139}, "H7": {"Vzz_1e21_V_per_m2": 2.75, "asymmetry": 0.05, "isotope": "2H", "quadrupole_coupling_size_MHz": 0.19, "highest_NQR_line_MHz": 0.145}, "H8": {"Vzz_1e21_V_per_m2": 3.72, "asymmetry": 0.12, "isotope": "2H", "quadrupole_coupling_size_MHz": 0.257, "highest_NQR_line_MHz": 0.2}, "H9": {"Vzz_1e21_V_per_m2": 3.71, "asymmetry": 0.11, "isotope": "2H", "quadrupole_coupling_size_MHz": 0.256, "highest_NQR_line_MHz": 0.199}, "H10": {"Vzz_1e21_V_per_m2": 2.36, "asymmetry": 0.19, "isotope": "2H", "quadrupole_coupling_size_MHz": 0.163, "highest_NQR_line_MHz": 0.13}, "H11": {"Vzz_1e21_V_per_m2": 2.58, "asymmetry": 0.07, "isotope": "2H", "quadrupole_coupling_size_MHz": 0.179, "highest_NQR_line_MHz": 0.137}, "H12": {"Vzz_1e21_V_per_m2": 2.8, "asymmetry": 0.05, "isotope": "2H", "quadrupole_coupling_size_MHz": 0.193, "highest_NQR_line_MHz": 0.148}, "O": {"Vzz_1e21_V_per_m2": -13.9, "asymmetry": 0.83, "isotope": "17O", "quadrupole_coupling_size_MHz": 8.61, "highest_NQR_line_MHz": 2.34}, "N1": {"Vzz_1e21_V_per_m2": -5.61, "asymmetry": 0.16, "isotope": "14N", "quadrupole_coupling_size_MHz": 2.77, "highest_NQR_line_MHz": 2.19}, "N2": {"Vzz_1e21_V_per_m2": -7.65, "asymmetry": 0.11, "isotope": "14N", "quadrupole_coupling_size_MHz": 3.78, "highest_NQR_line_MHz": 2.94}, "N3": {"Vzz_1e21_V_per_m2": 2.49, "asymmetry": 0.43, "isotope": "14N", "quadrupole_coupling_size_MHz": 1.23, "highest_NQR_line_MHz": 1.05}, "Cl": {"Vzz_1e21_V_per_m2": -2.11, "asymmetry": 0.82, "Vzz_axis": "at 78° to the line to its nearest atom, an H", "isotope": "35Cl", "quadrupole_coupling_size_MHz": 4.18, "highest_NQR_line_MHz": 2.31}}}, "ground_state": {"method": "r²SCAN+rVV10", "program": "dft", "energy_above_hull_meV_per_atom": 171, "magnetic_order": "none"}, "notes_on_the_results": {"notes": ["By Löwdin's projections, Cl's p orbital along the axis of Vzz holds 1.93 electrons, and the two across it 1.87 each on average. These counts move charge from anions to cations, so they compare only between sites with like neighbours, and to about 0.03 electron. In our tests an imbalance of under 0.2 electron followed the gradient poorly.", "Where the asymmetry is near 1, Vzz's sign and axis say little.", "The remaining notes are on the crystal's structure and ground state.", "Its volume ends 5% smaller than in the measured structure from which it began. The calculation leaves out thermal and zero-point expansion."]}, "run_times": {"this_property": ["r²SCAN+rVV10 single point with electric field gradients (56 atoms, 80 k-points): 24 s on 16 vCPUs (AMD EPYC).", "r²SCAN+rVV10 single point (56 atoms, 80 k-points): 28 s on 16 vCPUs (AMD EPYC).", "Together these used 14 vCPU-minutes."]}}